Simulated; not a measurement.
{"formula": "NbCo6Ga5", "space_group": "Cmmm", "property": "orbital make-up of the electronic states", "method": {"name": "r²SCAN, with Löwdin's projections of the states", "program": "our DFT code", "known_error": "In our tests on 61 crystals, our DFT code and VASP agreed within 0.05 eV on a centre and 1 point on a share nine times in ten, but another choice of orbitals often changes a share by 10 to 60% of itself, and typically moves a centre by 0.1 eV, or by 0.3 for an early metal's d and 0.7 for a metal's p."}, "notes": ["Our DFT code projects the states on free atoms' orbitals, made orthogonal by Löwdin's method, and our own script averages over energy, so counts and shares are approximate.", "A shell's centre is the mean energy of the middle 80% of its filled states, over all its element's atoms, and its marks are the means around their 10% and 90% points. Its count includes its share of the bonds, so a formally empty shell has one too.", "Energies are from the Fermi level, and states are counted down to −12 eV, or −17 for Nb 4d, Ga 4s and Ga 4p. A shell may have gaps between its marks, so its centre is a mean and needn't be a level. Weight in a distant band can pull a mark far out, and the centre too.", "Densities of states are of both spins, and are converged to about 5%, except beside narrow peaks and in dips. Those at the Fermi level are averaged over about 0.1 eV, so beside a steep edge they take in its tail.", "The rest of the states lies in shells that aren't named, such as most elements' outer s, or in no orbital, as between the atoms. Most metals' empty p shells aren't projected on, so their neighbours' counts and shares take in part of that weight.", "The remaining notes are on the crystal's structure and ground state.", "r²SCAN puts the magnetic metals Cr, Fe and Co too low in energy beside many of their compounds, so one that has been made can seem unstable, most of all where that element is among its competing phases.", "r²SCAN can give a metal moments that are too large, or that the real one lacks, and can choose the wrong order."], "structure": {"cell": {"a": 4.144, "b": 12.457, "c": 5.673}, "sites": [["Nb", "2a", 0, 0, 0], ["Co", "4l", 0, 0.5, 0.2577], ["Co", "8n", 0, 0.1684, 0.2522], ["Ga", "2d", 0, 0, 0.5], ["Ga", "4i", 0, 0.3345, 0], ["Ga", "4j", 0, 0.3333, 0.5]], "relaxed_in": "r²SCAN", "starting_structure": "a calculated one from the Alexandria database"}, "values": {"filled_shells": {"Nb 4d": {"electrons_per_atom": 4.3, "centre_eV": -3.48, "lower_mark_eV": -6.3, "upper_mark_eV": -1.5}, "Co 3d": {"electrons_per_atom": 7.9, "centre_eV": -2.24, "lower_mark_eV": -4.1, "upper_mark_eV": -1.0}, "Ga 4s": {"electrons_per_atom": 1.1, "centre_eV": -7.85, "lower_mark_eV": -10.7, "upper_mark_eV": -4.1}, "Ga 4p": {"electrons_per_atom": 2.4, "centre_eV": -4.5, "lower_mark_eV": -8.8, "upper_mark_eV": -1.6}}, "states_at_the_fermi_level_per_eV_per_atom": 0.33, "mean_states_per_eV_per_atom_in_ranges_from_the_fermi_level": {"−1.5 to 0 eV": 0.85, "−0.3 to 0 eV": 0.32, "0 to 0.3 eV": 0.42, "0 to 1.5 eV": 0.61}, "shares_at_the_fermi_level_percent": {"Co 3d": 63, "Ga 4p": 16, "Nb 4d": 11, "Ga 4s": 3, "the rest": 7}, "states_at_the_fermi_level_per_eV_per_atom_of_its_element": {"Nb 4d": 0.44, "Co 3d": 0.41, "Ga 4s": 0.021, "Ga 4p": 0.13}}, "ground_state": {"method": "r²SCAN", "program": "our DFT code", "energy_above_hull_meV_per_atom": 26, "magnetic_order": "antiferromagnetic"}, "notes_on_the_results": {"notes": ["Within 1.5 eV of the Fermi level the density of states, per eV and atom and averaged over about 0.1 eV, is highest (1.84) at −1.45 eV. It stays above half of that from −2.38 to −0.88 eV, which reaches beyond those 1.5 eV. Within 1.5 eV of the Fermi level it is lowest (0.31) at −0.35 eV."]}, "run_times": {"this_property": ["Our DFT code, r²SCAN single point with density of states (12 atoms, 486 k-points, 3,468-point k-mesh for the density of states, spin-polarised): 3.9 min on 16 vCPUs (AMD EPYC)."]}}